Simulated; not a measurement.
{"formula": "CaCu3Ga2Ta2O12", "space_group": "Pn-3", "property": "orbital make-up of the electronic states", "method": {"name": "r²SCAN+U (U = 3 eV on Cu), with Löwdin's projections of the states", "program": "our DFT code", "known_error": "In our tests on eleven compounds of Cr to Ni, VASP's U, which acts on other orbitals than our DFT code's, gave the d states 1 to 9 points more of the valence edge, in one made the lowest empty state another band's, and moved the d states' centre up by up to 0.4 eV and the anion's p down by up to 0.6 in the five where those were compared, while another choice of orbitals often changes a share by 10 to 60% of itself."}, "notes": ["Our DFT code projects the states on free atoms' orbitals, made orthogonal by Löwdin's method, and our own script averages over energy, so counts and shares are approximate.", "A shell's centre is the mean energy of the middle 80% of its filled states, over all its element's atoms, and its marks are the means around their 10% and 90% points. Its count includes its share of the bonds, so a formally empty shell has one too.", "What a shell has below the lowest energy that is counted, as in the 2s bands of N, O and F, is left out, so its count can be short.", "Energies are from the valence-band top, and states are counted down to −12 eV, or −17 for Ga 4s. A shell may have gaps between its marks, so its centre is a mean and needn't be a level. Weight in a distant band can pull a mark far out, and the centre too.", "The U lowers the filled states of the shell that it acts on and raises the empty ones, so these figures depend on its size.", "The shares of the highest filled and the lowest empty state are means over any states that are degenerate with them. Those within 0.3 eV can differ, since a flatter band nearby can outweigh that state.", "The rest of the states lies in shells that aren't named, such as most elements' outer s, or in no orbital, as between the atoms. Most metals' empty p shells aren't projected on, so their neighbours' counts and shares take in part of that weight.", "The empty d shell of Ca is projected on for the shares, and not for the counts.", "The d shell of Ca is wide enough to take in part of the neighbours' states, so its weight in the filled states can be too high.", "These states are calculated without spin–orbit coupling, which would split Ta 5d.", "The remaining notes are on the crystal's structure and ground state.", "In our tests on ten oxides and oxychlorides of divalent Cu, the gap in r²SCAN with a U missed measured ones by 0.4 eV on average, and was from 1.0 too narrow to 0.4 too wide.", "r²SCAN+U can choose the wrong magnetic order, or give one to a crystal that really has none."], "caution": "The crystal's structure or ground state is in some doubt; see the notes after the results.", "values": {"filled_shells": {"Cu 3d": {"electrons_per_atom": 9.2, "centre_eV": -3.27, "lower_mark_eV": -5.3, "upper_mark_eV": -1.5}, "Ga 4s": {"electrons_per_atom": 0.5, "centre_eV": -6.39, "lower_mark_eV": -7.0, "upper_mark_eV": -3.5}, "Ga 4p": {"electrons_per_atom": 0.7, "centre_eV": -4.4, "lower_mark_eV": -5.7, "upper_mark_eV": -2.0}, "Ta 5d": {"electrons_per_atom": 2.4, "centre_eV": -4.09, "lower_mark_eV": -5.9, "upper_mark_eV": -1.7}, "O 2p": {"electrons_per_atom": 5.0, "centre_eV": -2.73, "lower_mark_eV": -5.5, "upper_mark_eV": -0.7}}, "shares_within_0.3_eV_of_the_valence_band_top_percent": {"O 2p": 76, "Cu 3d": 18, "Ta 5d": 2, "the rest": 3}, "shares_within_0.3_eV_of_the_conduction_band_bottom_percent": {"Cu 3d": 61, "O 2p": 26, "Ta 5d": 8, "the rest": 4}, "shares_of_the_highest_filled_state_percent": {"O 2p": 78, "Cu 3d": 17, "Ta 5d": 1, "Ga 4p": 1, "the rest": 3}, "shares_of_the_lowest_empty_state_percent": {"Cu 3d": 61, "O 2p": 23, "Ta 5d": 11, "the rest": 4}}, "structure": {"origin_choice": 2, "cell": {"a": 7.462}, "sites": [["Ca", "2a", 0.25, 0.25, 0.25], ["Cu", "6d", 0.25, 0.75, 0.75], ["Ga", "4b", 0, 0, 0], ["Ta", "4c", 0.5, 0.5, 0.5], ["O", "24h", 0.0537, 0.5724, 0.7497]], "relaxed_in": "r²SCAN+U (U = 3 eV on Cu)", "starting_structure": "a calculated one from the Open Quantum Materials Database"}, "ground_state": {"method": "r²SCAN+U", "program": "our DFT code", "energy_above_hull_meV_per_atom": 35, "magnetic_order": "antiferromagnetic"}, "notes_on_the_results": {"notes": ["The remaining notes are on the crystal's structure and ground state.", "The electrons with a U may settle in several states, and this is the lowest that a search found in this cell."]}, "run_times": {"this_property": ["Our DFT code, r²SCAN+U single point with density of states, 2 runs (40 atoms, 4×4×4 k-mesh, 8×8×8 k-mesh for the density of states, spin-polarised): 3.2 to 3.4 min each on 16 vCPUs (AMD EPYC).", "Of these, the runs added for the analysis of the shells (methods run: r²SCAN+U) used 55 vCPU-minutes.", "Of these, the runs added for the analysis of the band edges (methods run: r²SCAN+U) used 52 vCPU-minutes.", "A calculation may also rest on runs that weren't added for it."]}}